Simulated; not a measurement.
{"formula": "CaCO3", "space_group": "R-3c", "property": "relaxed structure and ground state", "method": {"name": "r²SCANh", "program": "dft", "in_general": "The crystal is relaxed with density functional theory in a plane-wave PAW code, using r²SCANh, a hybrid of r²SCAN with a tenth of exact exchange, with spin. DFT starts from a learned potential's guess (PET-MAD or PET-OMat) where that lies near the starting structure, and from the starting structure too where the guess goes far. A few collinear magnetic orders are tried wherever a moment survives, and the relaxation keeps the starting symmetry unless such an order lowers it. All this is at 0 K, for perfectly ordered crystals, without zero-point energy, spin–orbit coupling, a Hubbard U or long-range dispersion forces. Here r²SCAN relaxes each crystal first and searches its magnetic orders. r²SCANh then relaxes it again on a coarser k-mesh, and its energy is corrected to the usual mesh by the change that r²SCAN shows between the two. That leaves an error of about 2 meV per atom in an insulator, and up to 20 in a metal. Where both functionals give a crystal no moments and a gap of over 0.15 eV, and r²SCAN shows that the coarser mesh displaces its structure, that is corrected in the same way."}, "values": {"volume_Å3_per_atom": 12.21, "density_g_per_cm3": 2.72, "formation_energy_eV_per_atom": -2.447, "band_gap_eV": 6.84, "least_direct_gap_eV": 7.01, "magnetic_order": "none"}, "structure": {"cell": {"a": 4.993, "c": 16.964}, "sites": [["Ca", "6b", 0, 0, 0], ["C", "6a", 0, 0, 0.25], ["O", "18e", 0.2567, 0, 0.25]], "relaxed_in": "r²SCANh", "starting_structure": "a measured one from the Crystallography Open Database", "before_relaxation": {"space_group": "R-3c", "cell": {"a": 4.988, "c": 17.061}, "sites": [["Ca", "6b", 0, 0, 0], ["C", "6a", 0, 0, 0.25], ["O", "18e", 0.2567, 0, 0.25]]}}, "measured": ["Measured at 297 K: a = 4.988 Å and c = 17.061 Å (Markgraf and Reeder, American Mineralogist 70, 590, 1985; COD 9000965). The relaxed volume is 0.4% smaller. In the measured cell, the relaxed fractional coordinates put every atom within 0.01 Å of its measured place."], "notes_on_the_results": {"notes": ["Relaxed CaCO₃: space group R-3c, 10 atoms in the primitive cell, 12.21 Å³ per atom, 2.72 g/cm³", "Neighbours: Ca has 6 O at 2.36 Å [CaO₆ octahedron]. C has 3 O at 1.28 Å. O has 1 C at 1.28 Å and 2 Ca at 2.36 Å.", "Formation energy: −2.447 eV per atom, from fcc Ca (space group Fm-3m), graphite (space group P6_3/mmc) and O₂ molecules.", "Magnetism: no moments.", "r²SCAN had relaxed the crystal to 12.26 Å³ per atom.", "Band gap (r²SCANh): 6.84 eV, indirect, from the zone-boundary point k = (0, 0.5, 1) to a point near k = (0, 0, 1). The least direct gap is 7.01 eV, at the zone-boundary point k = (0, 0.5, 1). On this structure r²SCAN's gap is 5.83 eV, and its least direct gap is 5.95 eV. Here k is in the reciprocal axes of the conventional cell."]}, "run_times": {"this_calculation": ["r²SCAN single point, 4 runs (10 atoms): from 2 s (25 k-points) to 8 s (108 k-points, spin-polarised) on 4 vCPUs (AMD EPYC), summing to 19 s.", "r²SCAN relaxation (10 atoms, 108 k-points, 4 steps): 7 s on 4 vCPUs (AMD EPYC).", "r²SCANh relaxation (10 atoms, 25 k-points, 4 steps): 16 s on 16 vCPUs (AMD EPYC).", "r²SCAN single point with band energies, 2 runs (10 atoms, 108 k-points): 2 s (bands at 12 k-points) and 4 s (bands at 68 k-points) on 4 vCPUs (AMD EPYC).", "r²SCANh single point with band energies (10 atoms, 50 k-points, bands at 4 k-points): 25 s on 16 vCPUs (AMD EPYC).", "Together these used 13 vCPU-minutes."]}}